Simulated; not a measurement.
{"formula": "Na3Al(HPO4)(PO4)(OH)", "space_group": "C2/m", "property": "lattice thermal conductivity", "of": {"temperature_K": 600}, "method": {"name": "the phonons' Boltzmann equation with three-phonon, four-phonon and isotope scattering, and wave-like tunnelling between branches, on forces from r²SCAN", "program": "The DFT code, phono3py 4.13 and FourPhonon 1.3, with our own scripts for the force constants", "known_error": "In our tests near 300 K, some in PBEsol, crystals that were too anharmonic for this method or had imaginary modes came out at 0.3 to 4 times the measured value."}, "notes": ["The crystal is taken as perfectly ordered, and any mixing of its elements on one kind of site, as in a solid solution, would usually lower the conductivity, and greatly if their masses differ widely.", "An element's sites are numbered in the order in which the structure lists them.", "Wavevectors q are in the reciprocal axes of the conventional cell.", "The remaining notes are on the crystal's structure and ground state.", "The gap in r²SCAN is typically 20 to 30% too narrow, by our tests."], "caution": "Some of these results are doubtful; see the notes after them.", "values": {"conductivity_W_per_m_K": null}, "structure": {"cell": {"a": 15.23, "b": 7.046, "c": 7.018, "beta": 96.65}, "sites": [["Na", "4e", 0.25, 0.25, 0], ["Na", "4h", 0, 0.2349, 0.5], ["Na", "4i", 0.3874, 0, 0.7866], ["Al", "4f", 0.25, 0.25, 0.5], ["H", "4i", 0.0612, 0, 0.8971], ["H", "4i", 0.1916, 0, 0.6789], ["P", "4i", 0.1201, 0, 0.207], ["P", "4i", 0.3782, 0, 0.2752], ["O", "4i", 0.0264, 0, 0.2604], ["O", "4i", 0.1197, 0, 0.9791], ["O", "4i", 0.2414, 0, 0.6059], ["O", "4i", 0.3338, 0, 0.0697], ["O", "4i", 0.4781, 0, 0.2876], ["O", "8j", 0.1511, 0.321, 0.6163], ["O", "8j", 0.1715, 0.1799, 0.2733]], "relaxed_in": "r²SCAN", "starting_structure": "a calculated one from the Materials Project"}, "ground_state": {"method": "r²SCAN", "program": "dft", "energy_above_hull_meV_per_atom": 0, "magnetic_order": "none"}, "notes_on_the_results": {"notes": ["The conductivity isn't settled, since the calculation gives its phonons a mean width of 18.6% of their frequencies, counting none as over 100%, which is too wide for the method, whose limit is 8%. That width may be the method's error, since the crystal has stiff bonds, with phonons up to 3776 cm⁻¹, and where such bonds swing, as in a molecular ion, this method can overstate four-phonon scattering. Without four-phonon scattering, whose calculated rates are unsure once they are so high, the mean width would be 7.1%. The fitted force constants give no imaginary phonon.", "The solution itself came to 1.21 W/(m K), as a mean over directions. That and the figures below may be far off, and count as no values. In our tests, crystals that were too anharmonic mostly came out at 0.4 to 0.9 times their measured conductivities, but CuI at 4 times. The force constants were fitted to the forces in 70 randomly displaced supercells, with Born charges found by perturbation theory with r²SCAN.", "By direction, the solution came to 1.33 W/(m K) along a, 1.21 along b and 1.11 along c.", "The heat capacity is 3.13 MJ/(m³ K). In displacements as large as classical thermal motion's, the cubic forces are 21% of the harmonic ones. The strongest bonds set that figure, which says little of a loosely held atom. Over all the modes, most of which carry little heat, the phonons' widths are on average 18.6% of their frequencies, and would be 7.1% without four-phonon scattering. Four-phonon collisions make 41% of the scattering of those that carry the heat.", "Half of the heat is carried by phonons below 139 cm⁻¹, and nine tenths below 569, in a spectrum that reaches 3776 and whose widest gap runs from 1282 to 2928. Half is carried by free paths of over 0.59 nm, in modes that hold 2.5% of the heat capacity. Half is carried by phonons that are faster than 2.4 km/s, and half by those that live longer than 0.29 ps. These medians follow whichever modes still carry the heat, so more scattering can raise them.", "By frequency, in steps of 200 cm⁻¹ from zero, the shares of the heat are 60, 20, 12, 1, 2 and 6%. By branch, counted from the lowest at each wavevector, the first 6 carry 5, 14, 11, 9, 3 and 2%, and the other 96 together 56%.", "These are the 8 modes with the largest shares of the heat on this mesh of 150 wavevectors, each with its number of equivalent wavevectors, its frequency, speed and lifetime, and their joint share: branch 2 at q = (1/3, 0, 0), ×2, 29 cm⁻¹, 4.0 km/s, 6.2 ps, 7.7%; branch 4 at q = (1/3, 0, 0), ×2, 48 cm⁻¹, 6.2 km/s, 0.82 ps, 2.5%; branch 1 at q = (0, 1/5, 0), ×2, 29 cm⁻¹, 2.9 km/s, 2.2 ps, 2.1%; branch 4 at q = (0, 1/5, 0), ×2, 66 cm⁻¹, 6.2 km/s, 0.46 ps, 2.0%; branch 1 at q = (1/3, 0, 0), ×2, 21 cm⁻¹, 2.8 km/s, 3.0 ps, 1.9%; branch 3 at q = (1/3, 0, −1/5), ×2, 42 cm⁻¹, 3.6 km/s, 1.5 ps, 1.9%; branch 2 at q = (0, 1/5, 0), ×2, 37 cm⁻¹, 3.9 km/s, 1.1 ps, 1.8%; branch 4 at q = (0, 0, 1/5), ×2, 53 cm⁻¹, 5.2 km/s, 0.57 ps, 1.7%. The modes nearest Γ also stand for the longer waves that the mesh misses, so their shares, and those of the lowest frequencies, depend on the mesh. The four-phonon rates are sampled at random, so the lifetime and share of a mode that is scattered mostly that way can be far off.", "It would be 27% higher without four-phonon scattering, the same with one isotope of each element, and the same by relaxation times, which treat every collision as resisting the flow. Tunnelling between modes gives 78% of it, or 0.95 W/(m K), which is left out of the shares of the heat above. Our own correction for the longest sound waves, which phono3py's mesh samples poorly, gives 2% of the conductivity. In grains of 100 nm, whose walls scatter every phonon, it is 1.21 W/(m K), or 100% as much. That includes 0.95 W/(m K) of tunnelling, which was calculated again with the walls' scattering added to the modes' widths. Of the heat in those grains, tunnelling aside, half is carried below 143 cm⁻¹ and nine tenths below 580, and the lowest three branches carry 28%. With tunnelling, the conductivity within such a grain is 1.31 W/(m K) along a, 1.21 along b and 1.11 along c. Tunnelling isn't calculated again for the mean values without four-phonon scattering and with one isotope of each element, but is held at 0.95 W/(m K).", "By the fitted force constants, the lowest optical mode at Γ is 37 cm⁻¹, with 94% of its kinetic energy on Na (93% on Na1); and the lowest mode of the waves that double the cell, at q = (1, 0, 1/2), is 23 cm⁻¹, with 90% of its kinetic energy on Na (90% on Na1). Under 40 cm⁻¹ the fit can be off by tens of cm⁻¹, and can hide a weak instability. A mode can be low because its atoms are heavy, so these shares needn't show which atom is held most loosely.", "At 600 K its phonons are strongly damped. Heat then also shifts their frequencies, which is left out, and can change the value by a third or more. The widths and the four-phonon share may be too high, and the conductivity too low, since the crystal has stiff bonds, with phonons up to 3776 cm⁻¹, and where such bonds swing, as in a molecular ion, this method can overstate four-phonon scattering. Hydrogen's zero-point motion is large, and its effect on the force constants is left out. In our test, r²SCAN gave LiH 1.5 times its measured conductivity, and NaH 3 times a pressed pellet's.", "A separate calculation of its harmonic spectrum, by frozen waves, found no imaginary mode at its own wavevectors."]}, "run_times": {"this_property": ["Drawing of randomly displaced supercells: 4 s on 4 vCPUs (AMD EPYC).", "r²SCAN single point, 74 runs: from 8 s (102 atoms, 4 k-points) to 30 s (170 atoms, 4 k-points) on 16 vCPUs (AMD EPYC), summing to 21 min.", "r²SCAN DFPT permittivity and Born charges with their ground state (34 atoms, 36 k-points, further k-points of its own for the field's response): 22 s on 16 vCPUs (AMD EPYC).", "phono3py and FourPhonon, phonon Boltzmann transport with three-phonon scattering and randomly sampled four-phonon processes, after a fit of force constants to given forces (34 atoms, 150 three-phonon q-points): 10 min on 16 vCPUs (AMD EPYC).", "Together these used 8.5 vCPU-hours."]}}